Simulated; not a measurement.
{"formula": "Ba2Mn(BO3)2", "space_group": "C2/m", "property": "refractive index and optical absorption", "method": {"name": "r²SCAN+U by independent particles, moved to HSE06's gap, without excitons, local fields, phonons or spin–orbit coupling", "program": "dft", "known_error": "We have no test on magnets, and in our tests on 54 other crystals with direct gaps over 1.2 eV, it missed the refractive index measured below the gap by 3% on average."}, "notes": ["In a magnet one shift for all transitions is crude, and those within an ion's own shell, which colour many such crystals, are missing.", "The onsets share the error of HSE06's gap. We have no test on such salts of divalent manganese, and in our tests on ten ionic halides without moments, to which it gave 4 to 6 eV, HSE06 was 1.1 to 2.6 eV narrower than the measured band gap.", "The remaining notes are on the crystal's structure and ground state.", "In our tests on oxides of divalent Mn or Ni, the gap in r²SCAN with a U was mostly too narrow, by up to 1.8 eV.", "r²SCAN+U can choose the wrong magnetic order, or give one to a crystal that really has none."], "values": {"refractive_index_at_long_wavelengths": 1.82, "electronic_permittivity": 3.3, "refractive_index_at_589_nm": 1.84, "refractive_index_at_589_nm_by_polarisation": {"nearly perpendicular to the ab plane": 1.78, "at 7° from b": 1.86, "at 10° from a": 1.87}, "birefringence_at_long_wavelengths": 0.079, "birefringence_at_589_nm": 0.083, "abbe_number": 52, "onset_of_direct_absorption_at_1_per_μm_eV": 5.67, "onset_above_band_gap_eV": 0.44, "onset_of_direct_absorption_at_10_per_μm_eV": 6.68, "direct_absorption_at_589_nm_per_μm": 0, "efficiency_of_an_ideal_solar_cell_0.5_μm_thick_by_direct_absorption_percent": 0.0}, "structure": {"cell": {"a": 9.514, "b": 5.352, "c": 6.391, "beta": 118.4}, "sites": [["Ba", "4i", 0.215, 0, 0.6805], ["Mn", "2a", 0, 0, 0], ["B", "4i", 0.4284, 0, 0.2355], ["O", "4i", 0.271, 0, 0.1888], ["O", "8j", 0.0078, 0.2764, 0.2555]], "relaxed_in": "r²SCAN+U (U = 1.7 eV on Mn)", "starting_structure": "a calculated one from the Open Quantum Materials Database"}, "ground_state": {"method": "r²SCAN+U", "program": "dft", "energy_above_hull_meV_per_atom": 0, "magnetic_order": "antiferromagnetic"}, "notes_on_the_results": {"notes": ["Every transition is moved up by 0.90 eV, which makes the least direct gap 5.23 eV, as in HSE06. That is also its band gap.", "The transition across r²SCAN+U's least direct gap is forbidden or nearly so: its Kane energy 2|p|²/m is under 0.01 eV. The first transition at that point whose mean Kane energy is 1 eV or more lies 1.64 eV higher.", "Direct absorption that is under 1 per μm, but can still matter in a thick piece, begins at the least direct gap of 5.23 eV.", "Some polarisation reaches 1 per μm at 5.59 eV, and at 6.09 eV all of them do, a spread of 0.50 eV. The first polarisation lies at 16° from b and the last nearly perpendicular to the ab plane, 76° apart.", "Up to 12 eV, the mean ε₂, smoothed, has a peak of 4.0 at 9.9 eV."]}, "run_times": {"this_property": ["HSE06 single point with band energies (22 atoms, 18 k-points, bands at 6 k-points, spin-polarised): 35 s on 16 vCPUs (AMD EPYC).", "r²SCAN+U single point with independent-particle optics, 2 runs (22 atoms, 144 k-points, spin-polarised): 35 s (1 k-point for the optics, 68 empty bands) and 55 min (93 empty bands) on 16 vCPUs (AMD EPYC).", "Together these used 15 vCPU-hours."]}}